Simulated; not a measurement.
{"formula": "Te", "space_group": "R-3", "property": "spin–orbit splittings at the band edges", "method": {"name": "r²SCAN with spin–orbit coupling", "program": "dft", "known_error": "In our tests on 11 semiconductors with no atom heavier than tellurium, r²SCAN's split-off energies were typically 5% under the measured ones (in Carrier and Wei, arXiv:cond-mat/0403409), while its gaps are usually too narrow, and its spin splittings have had only one test against measurement (Sakano et al., arXiv:1205.3005)."}, "notes": ["The bands, and so the gap, were made self-consistent with spin–orbit coupling, with no atom moved.", "The crystal has an inversion, which with time reversal keeps every level twofold, so no band's spins are split.", "Coordinates of k are in the reciprocal axes of the conventional cell.", "The remaining notes are on the crystal's structure and ground state.", "Without spin–orbit coupling, a narrow gap in r²SCAN+rVV10 of a compound of Sb, Te, Hg or Tl can be too wide as well as too narrow."], "structure": {"cell": {"a": 12.228, "c": 4.813}, "sites": [["Te", "18f", 0.0377, 0.2191, 0.1476]], "relaxed_in": "r²SCAN+rVV10", "starting_structure": "a calculated one from the Alexandria database"}, "values": {"r²SCAN_gap_without_the_coupling_eV": 0.6, "r²SCAN_gap_with_the_coupling_eV": 0.56, "valence_top_at": "near k = (0.39, −0.31, 0.12)", "conduction_bottom_at": "near k = (0.44, −0.34, 0.18)", "valence_spin_splitting_meV": 0, "valence_spin_splitting_coefficient_α_eV_Å": 0, "conduction_spin_splitting_meV": 0, "conduction_spin_splitting_coefficient_α_eV_Å": 0}, "measured": ["Measured on Te (P3121): band gap 0.34 eV (300 K).", "Measured on Te (P3221): band gap 0.33 eV.", "Measured on Te (hexagonal): band gap 0.32 eV (300 K, direct)."], "ground_state": {"method": "r²SCAN+rVV10", "program": "dft", "energy_above_hull_meV_per_atom": 27, "magnetic_order": "none"}, "notes_on_the_results": {"notes": ["Without the coupling, neither edge is a threefold level that lies clear of the other bands, so no split-off energy is given.", "The remaining notes are on the crystal's structure and ground state.", "The crystal lies 27 meV per atom above another structure of this formula, a measured one (COD 9008580) in space group P3_221, whose strongest bonds, judged by their lengths, form chains."]}, "run_times": {"this_property": ["r²SCAN single point, 2 runs (6 atoms): 6 s (54 k-points) and 9 s (200 k-points) on 4 vCPUs (AMD EPYC).", "r²SCAN single point with band energies, 6 runs (6 atoms, 112 k-points): from 7 s (bands at 23 k-points) to 18 s (bands at 135 k-points) on 4 vCPUs (AMD EPYC), summing to 63 s.", "r²SCAN+SOC single point with band energies (6 atoms, 112 k-points, with a search for the band edges over many further k-points): 9 s on 16 vCPUs (AMD EPYC).", "Together these used 7.6 vCPU-minutes."]}}